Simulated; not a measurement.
{"material": "amorphous Ge₂₆Se₅₆S₁₈", "family": "selector and phase-change alloys", "design": {"base": "Se", "second": "S", "second_percent": 18, "third": "Ge", "third_percent": 26, "fourth": null, "fourth_percent": 0}, "nominal_atomic_percent": {"Ge": 26.0, "S": 18.0, "Se": 56.0}, "method": "One cell of this glass, which learned potentials quenched from the melt and DFT then relaxed. One cell's values scatter about the glass's. The melts were cooled under a load, which was chosen to bring six trial glasses near their measured densities. So fast a quench leaves more disorder than a real glass has, and the composition may really crystallise or unmix. VASP then calculated the cells in r²SCAN+rVV10 at one k-point, without spin. A cell counts as relaxed if no force is over 0.15 eV/Å. A learned potential proposes how the ions follow a strain or a field, and directions in which it slides are pinned. That can leave one cell's modulus a fifth too high. The moduli are Voigt's averages, an upper bound. Neighbours are counted within 0.4 Å of the sum of their covalent radii but not across four-membered rings, and their means are over the atoms. The mean bond length averages each kind of bond's median. The formation energy is from the elements' crystals and molecules, whose runs had their own cutoff and k-meshes, with no correction. The electrons' responses are plain r²SCAN's. The spectrum is of independent electrons on a finer mesh, with the empty bands raised by HSE06's shift. Tauc's line is fitted where α is 100,000 to 400,000 per cm. The index is at 1550 nm, from that spectrum alone. The index leaves out the defects' absorption, below the Tauc gap or under 0.25 eV in r²SCAN. A nearly gapless cell's index can be a fifth from the others'.", "check_against_measurements": {"summary": "Against measurements on chalcogenide films and glasses, this method's mean error, and its root-mean-square error in a change, were: density 3% low and 4% (32 cases, and 1 with no value); Young's modulus 14% low and 20% (32 cases); index 7% high and 11% (18 cases); dielectric constant κ 4% high and 24% (8 cases, and 2 with no value); Tauc gap 22% low and 29% (27 cases). Over amorphous materials of all sorts, they were 1% high and 2% for 50 bond lengths, and 1% high and 13% for 53 coordination numbers. Between like materials the Tauc gap did no better than predicting no change. There were too few cases to judge dielectric constant κ. No formation energy or thermal conductivity was compared.", "properties": {"density": {"bar": "met", "least_change_taken_as_resolved": "10%"}, "Young's modulus": {"bar": "missed, with an error in a change of 20%, against a bar of 13% and 44% for predicting no change", "least_change_taken_as_resolved": "22%"}, "refractive index": {"bar": "missed, with an error in a change of 11%, against a bar of 3.5% and 22% for predicting no change", "least_change_taken_as_resolved": "13%"}, "mean bond length": {"bar": "missed, with an error in a change of 2.7% among films, against a bar of 2% and 22% for predicting no change", "least_change_taken_as_resolved": "4%"}, "mean coordination number": {"bar": "missed, with an error in a change of 13% (15% among films), against a bar of 10% and 69% for predicting no change", "least_change_taken_as_resolved": "17%"}}, "failed": {"Tauc gap, between like materials": "an error in a change of 29%, against a bar of 9% and 24% for predicting no change"}}, "atoms_in_the_cell": {"Ge": 26, "S": 18, "Se": 56}, "density_g_per_cm3": 3.762, "youngs_modulus_gpa": 11.573, "mean_coordination": 2.52, "mean_bond_length_angstrom": 2.335, "formation_energy_ev_per_atom": -0.162, "static_dielectric_constant": 6.768, "refractive_index": 2.296, "tauc_gap_ev": 1.591, "bulk_modulus_gpa": 10.463, "shear_modulus_gpa": 4.398, "electronic_dielectric_constant": 5.281, "hse06_gap_between_levels_at_gamma_ev": 2.212, "failures": [], "structure_from_the_learned_potential": {"cubic_cell_side_angstrom": 14.388, "positions_angstrom": {"Ge": [[8.877, 11.209, 3.736], [12.874, 14.196, 5.282], [1.837, 12.158, 10.102], [13.001, 11.224, 11.397], [5.772, 5.999, 2.3], [3.687, 7.139, 12.073], [8.865, 3.312, 8.407], [10.386, 13.376, 12.082], [9.908, 1.634, 13.309], [6.809, 8.868, 2.258], [10.054, 10.482, 6.924], [4.714, 10.974, 8.644], [2.29, 4.793, 14.097], [3.518, 1.83, 12.864], [1.122, 7.856, 0.464], [12.539, 8.274, 12.985], [6.953, 2.01, 5.792], [6.529, 0.564, 0.215], [8.337, 11.637, 0.222], [13.627, 0.957, 2.609], [7.373, 9.712, 9.296], [1.375, 7.053, 5.807], [9.949, 4.377, 10.964], [1.791, 4.556, 10.645], [14.143, 5.479, 7.533], [6.089, 3.06, 2.523]], "S": [[0.629, 11.956, 11.922], [13.841, 8.041, 11.159], [2.221, 8.561, 13.036], [8.973, 0.645, 11.542], [5.303, 1.025, 2.044], [2.585, 2.681, 0.329], [14.156, 13.562, 1.343], [9.28, 11.524, 12.578], [0.949, 4.881, 5.725], [1.938, 6.044, 1.512], [4.246, 5.32, 13.205], [10.12, 9.342, 3.809], [4.068, 12.891, 7.683], [13.36, 7.151, 0.316], [12.835, 9.446, 10.052], [8.458, 4.989, 6.938], [9.565, 10.045, 9.051], [0.597, 7.498, 7.86]], "Se": [[1.246, 10.206, 5.451], [10.608, 6.592, 10.433], [10.279, 7.675, 12.484], [5.935, 14.342, 5.231], [7.697, 3.821, 10.404], [2.922, 2.477, 10.64], [1.859, 13.065, 2.107], [5.324, 3.206, 7.062], [6.551, 10.803, 3.566], [11.749, 0.166, 13.63], [10.526, 3.918, 13.185], [6.102, 13.737, 7.527], [0.777, 12.7, 8.063], [5.476, 8.677, 12.144], [4.729, 7.974, 1.556], [6.317, 11.581, 10.298], [6.799, 4.464, 0.782], [11.908, 5.37, 3.689], [7.985, 3.001, 3.947], [12.57, 10.549, 13.626], [2.462, 11.407, 0.654], [7.574, 6.984, 3.473], [13.665, 2.969, 1.322], [11.563, 4.011, 5.669], [3.685, 7.433, 5.569], [12.42, 10.856, 6.996], [14.322, 3.92, 9.271], [8.175, 9.28, 0.358], [9.745, 12.491, 1.947], [8.65, 1.345, 0.905], [9.393, 8.543, 5.732], [11.601, 3.943, 1.94], [0.164, 0.582, 8.274], [12.342, 0.494, 7.493], [4.435, 4.447, 3.499], [6.181, 12.619, 14.332], [3.439, 9.709, 4.888], [5.885, 1.847, 12.711], [7.156, 7.805, 10.756], [12.739, 11.807, 4.895], [0.078, 8.419, 4.371], [3.636, 13.566, 10.805], [3.057, 6.427, 9.904], [9.08, 12.344, 5.808], [6.063, 9.539, 7.326], [0.544, 0.809, 4.596], [1.266, 9.71, 1.913], [8.731, 1.283, 7.219], [6.331, 5.349, 7.337], [0.502, 5.005, 12.575], [2.687, 10.037, 9.396], [11.697, 12.799, 10.22], [11.896, 5.939, 6.927], [11.474, 0.741, 3.619], [11.042, 3.133, 9.277], [2.897, 13.942, 13.032]]}}, "structure_relaxed_by_dft": {"cubic_cell_side_angstrom": 14.486, "positions_angstrom": {"Ge": [[8.794, 11.257, 3.84], [12.899, 14.337, 5.309], [1.872, 12.28, 10.228], [13.137, 11.307, 11.476], [5.74, 6.052, 2.385], [3.693, 7.213, 12.128], [9.021, 3.311, 8.426], [10.468, 13.512, 12.246], [9.883, 1.684, 13.401], [6.762, 8.952, 2.279], [10.119, 10.5, 6.995], [4.759, 11.089, 8.707], [2.297, 4.847, 14.177], [3.57, 1.872, 12.959], [1.109, 7.914, 0.418], [12.629, 8.299, 12.981], [7.079, 1.975, 5.808], [6.531, 0.602, 0.248], [8.331, 11.786, 0.326], [13.706, 0.973, 2.614], [7.414, 9.741, 9.345], [1.392, 7.081, 5.769], [9.97, 4.394, 11.048], [1.865, 4.581, 10.717], [14.336, 5.49, 7.567], [6.057, 3.082, 2.592]], "S": [[0.643, 12.126, 12.049], [13.949, 8.097, 11.16], [2.243, 8.65, 13.109], [9.008, 0.631, 11.635], [5.298, 1.03, 2.089], [2.616, 2.735, 0.317], [14.313, 13.779, 1.244], [9.392, 11.656, 12.827], [0.987, 4.893, 5.714], [1.9, 6.093, 1.496], [4.252, 5.408, 13.297], [10.039, 9.384, 3.832], [4.119, 13.032, 7.769], [13.465, 7.143, 0.199], [13.047, 9.569, 10.056], [8.691, 4.956, 6.892], [9.631, 9.95, 9.112], [0.667, 7.536, 7.852]], "Se": [[1.226, 10.229, 5.515], [10.678, 6.591, 10.485], [10.345, 7.824, 12.442], [6.073, 14.392, 5.249], [7.746, 3.857, 10.353], [2.972, 2.486, 10.734], [1.833, 13.127, 2.152], [5.587, 3.178, 7.248], [6.456, 10.882, 3.603], [11.816, 0.323, 13.721], [10.338, 4.012, 13.335], [6.156, 13.891, 7.59], [0.805, 12.727, 8.161], [5.543, 8.68, 12.244], [4.691, 8.022, 1.59], [6.393, 11.622, 10.365], [6.742, 4.507, 0.855], [12.05, 5.339, 3.73], [8.009, 3.041, 3.951], [12.694, 10.562, 13.68], [2.449, 11.477, 0.692], [7.572, 7.078, 3.483], [13.769, 2.982, 1.317], [11.79, 3.933, 5.676], [3.704, 7.513, 5.543], [12.476, 10.95, 7.031], [0.073, 3.907, 9.289], [8.148, 9.418, 0.403], [9.678, 12.617, 2.11], [8.681, 1.317, 0.925], [9.533, 8.538, 5.809], [11.715, 3.971, 1.922], [0.198, 0.527, 8.209], [12.435, 0.48, 7.562], [4.424, 4.485, 3.614], [6.183, 12.755, 14.43], [3.415, 9.799, 4.885], [5.94, 1.92, 12.845], [7.175, 7.822, 10.799], [12.694, 11.959, 4.94], [0.046, 8.483, 4.396], [3.714, 13.646, 10.933], [3.135, 6.443, 9.959], [9.031, 12.333, 5.943], [6.07, 9.613, 7.384], [0.507, 0.784, 4.628], [1.23, 9.748, 1.897], [8.883, 1.281, 7.225], [6.536, 5.352, 7.113], [0.537, 5.051, 12.611], [2.73, 10.157, 9.52], [11.737, 12.868, 10.366], [12.054, 5.83, 6.998], [11.534, 0.799, 3.598], [11.157, 3.119, 9.44], [3.012, 14.057, 13.168]]}}, "run_times": ["melt and quench on a learned NEP in LAMMPS, and an anneal on PET-MAD-S 1.6, 6 runs (100 atoms): 923 to 1,326 s each on 4 vCPUs (AMD EPYC).", "r²SCAN+rVV10 relaxation in VASP, 6 runs (100 atoms): 472 to 1,342 s each on 16 vCPUs (AMD EPYC, Intel Xeon).", "r²SCAN response to a field in VASP, 4 runs (100 atoms): 1,798 to 3,362 s each on 16 vCPUs (AMD EPYC).", "r²SCAN+rVV10 force constants in VASP, 4 runs (100 atoms): 703 to 789 s each on 16 vCPUs (AMD EPYC, Intel Xeon).", "r²SCAN+rVV10 elastic constants in VASP, 6 runs (100 atoms): 1,099 to 2,367 s each on 16 vCPUs (AMD EPYC, Intel Xeon).", "HSE06 levels in VASP, 4 runs (100 atoms): 180 to 263 s each on 16 vCPUs (AMD EPYC).", "r²SCAN optical spectrum in VASP, 4 runs (100 atoms): 583 to 1,113 s each on 16 vCPUs (AMD EPYC, Intel Xeon)."]}